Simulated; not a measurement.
{"formula": "InN", "space_group": "P6_3mc", "property": "sound speeds, the Debye temperature, and rough estimates of the thermal conductivity", "method": {"name": "Christoffel's equation for sound, starting from the crystal as relaxed in BLYP", "program": "dft", "run_in": "BLYP", "by_quantity": ["Debye temperature, longitudinal speed of sound, transverse speed of sound: BLYP, from the elastic constants"], "in_general": "The elastic constants, from strained cells in the ground state's own method, give the speeds and the Debye temperature. Cahill's model gives the conductivity of a glass, and Slack's formula a rough one for the crystal, with no scattering calculated and the anharmonicity guessed from Poisson's ratio. In our test on 51 measured crystals, with r²SCAN's elastic constants, Slack's was typically off by a factor of 2.6, either way. The ground state's own program gives the stresses. Our own scripts fit the elastic constants to them, and apply the published formulas."}, "values": {"longitudinal_sound_speed_of_a_polycrystal_in_km/s": 5.3, "shear_sound_speed_of_a_polycrystal_in_km/s": 2.91, "Debye_mean_of_the_sound_speeds_in_km/s": 3.24, "highest_sound_speed_in_any_direction_in_km/s": 5.53, "lowest_sound_speed_in_any_direction_in_km/s": 2.73, "acoustic_impedance_of_a_polycrystal_in_MRayl": 33.9, "Debye_temperature_from_the_elastic_constants_in_K": 378, "least_lattice_thermal_conductivity_at_300_K_by_Cahill's_model_in_W/(m_K)": 0.85, "lattice_thermal_conductivity_at_300_K_by_Slack's_formula_in_W/(m_K)": null}, "structure": {"cell": {"a": 3.625, "c": 5.877}, "sites": [["In", "2b", "1/3", "2/3", 0], ["N", "2b", "1/3", "2/3", 0.378]], "relaxed_in": "BLYP", "starting_structure": "a measured one from the Crystallography Open Database"}, "notes_on_the_results": {"notes": ["Sound, from the elastic constants by the DFT code's BLYP: in a polycrystal 5.30 km/s lengthwise and 2.91 in shear, from a bulk modulus of 107 GPa, a shear modulus of 54.3 GPa and a density of 6.40 g/cm³. Its acoustic impedance is 33.9 MRayl.", "The three waves' speeds in km/s are 5.41, 2.93 and 2.73 along a; 5.53, 2.73 and 2.73 along c. Over all directions they range from 2.73 to 5.53.", "Debye temperature: 378 K, from a mean speed of 3.24 km/s, which is over the single crystal's directions and weights the slowest waves most.", "Cahill's model gives 0.85 W/(m K) at 300 K for the conductivity that its lattice would have as a glass, which is roughly the least that it could have.", "In BLYP it is a metal, whose electrons carry and scatter heat, so Slack's estimate is left out."]}, "run_times": {"this_calculation": ["BLYP relaxation in a fixed cell for the elastic constants, 4 runs (4 atoms, 5,200 k-points): from 7 s to 35 s (both of those: 4 steps) on 16 vCPUs (Intel Xeon), summing to 91 s."]}}